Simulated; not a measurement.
{"property": "capture of carriers at a defect's level", "host": "SiGe, ordered as zinc blende (the real alloy is random)", "formula": "SiGe", "space_group": "F-43m", "defect": "a vacancy of Ge next to a vacancy of Si", "symbol": "v_Ge–v_Si", "level": "(-2/-3)", "series": ["Capture at the levels of v_Ge–v_Si in SiGe, ordered as zinc blende (the real alloy is random)", "Capture at the (-2/-3) level of v_Ge in SiGe, ordered as zinc blende (the real alloy is random), alone and with a neighbouring defect", "Capture at the (-2/-3) level of v_Si in SiGe, ordered as zinc blende (the real alloy is random), alone and with a neighbouring defect"], "method": "Every value is calculated by DFT, and not measured, in our plane-wave PAW DFT code. Each is under its method's name: the screened hybrid HSE06; DD-r²SCAN, which is r²SCAN with a share of 1/ε∞ = 0.081 of unscreened exact exchange; the middle-range hybrid HISS; or plain r²SCAN, whose gap is too narrow. The cell has 216 sites, on r²SCAN's lattice, with a shifted 2×2×2 k-mesh and smooth cutoffs centred on 360 eV (HSE06 and HISS) and 390 eV (DD-r²SCAN and r²SCAN). The defect's runs and the band edges take large frozen cores for Ge. Each charge's start came from a search of many sites, shapes and spins in r²SCAN and HSE06, on an earlier build. HSE06 relaxed those starts. To find two states that a downhill path joins, one charge's structure is then given the other charge and relaxed. Each method relaxed both states at those spins, and followed each along the line through the minima, with closed shells kept unpolarised. Lower electronic states were searched for at both minima's structures, and not at the other points. The points take a looser SCF tolerance than the default, which moved a test's energy by under 0.2 meV. Where the carrier leaves its orbital on the defect, the difference of the two curves is extended as a straight line. Levels have Kumagai and Oba's correction (Phys. Rev. B 89, 195205), and count from that method's own band edges. Cross-sections follow Alkauskas, Yan and Van de Walle (Phys. Rev. B 90, 075202), on each method's anharmonic curves. All take HSE06's electron–phonon coupling with the bands within 26 meV of the edge, uncorrected for the cell's charge, and a point charge's Sommerfeld factor at HSE06's harmonic mean mass. That analysis is by our own code. There is no spin–orbit coupling, dispersion term, vibrational entropy or narrowing of the gap by vibrations.", "lab_check": {"result": "This kind missed most of the marks that were set before it was compared with measurements. Only its levels passed. The figures are HSE06's, mostly for Si, Ge and GaN, and no gate oxide or silicon nitride was checked.", "levels": "Passed in HSE06 and DD-r²SCAN, and missed in the other two. 55 of 57 were found, and missed by 0.13 eV on average (10% of the gap), and by up to 0.67. DD-r²SCAN's missed by 0.13, HISS's by 0.18 and r²SCAN's by 0.28. Differences within a host missed by 0.14 eV, which is 90% of their mean size, though those over 0.2 eV had the right sign in 93% of pairs. The only three in oxides (Ga₂O₃ and ZnO) were all about 0.4 eV too shallow (34 to 71% of their depth). HSE06's gaps of GaN and AlN are 8% too narrow, and the other hybrids' 5 to 16% too wide. Oxides' gaps may be further off.", "relaxation_energies": "Missed. 20 were too large by 0.17 eV on average (53% of the measured mean), as an offset and not a factor, and the other hybrids' were larger still. In GaN about 0.07 eV of that comes from how the measured ones are defined. Changes within a host were good to 28%, and those over 0.1 eV had the right sign in 96% of pairs. Ten phonon energies were 37% too low, largely as they leave out the ions beyond the cell.", "light": "Missed. All 16 energies were too low, by 0.45 eV on average (17%; DD-r²SCAN's missed by 12% and HISS's by 11%) and by up to 1.3 in ZnO, though changes over 0.2 eV within a host all had the right sign. Ten widths in GaN were within 11% on average, but their order was unreliable.", "cross_sections": "Missed badly. 30 of 44 got a value. The 16 that release under three times their relaxation energy were off by a median factor of 10, and by up to 10⁵. The other 14 were off by a median factor of about 6,000, and by up to 10¹⁰ or more, nearly all too low, as were all 7 at attractive centres.", "barriers": "Missed. The cross-sections' own had a value for only 11, which missed by 0.02 eV on average, or as much as their size. Of the 16 classical barriers on the curves, 8 were under 0.1 eV, and the rest were 0.12 to 2.3 eV. So a high barrier or a small cross-section here doesn't show that the real capture is slow."}, "known_error": "A random sample, of 69 levels of 25 defects, was repeated in HSE06 in a cell about twice as large, at one k-point. In gaps over 2 eV the levels moved by 0.3% of the gap on average, the relaxation energies by 1.5% of their mean and the barriers by 5% of theirs. In narrower gaps those were 1.3%, 7% and 27%, the last mostly in a few cases. Cross-sections typically moved under twofold, but at worst by over 10⁵ (in Ge). By the later, fuller set of those repeats, about one in nine distances between the minima, and one in seven Huang–Rhys factors, moved by 10% or more. Searching 26 crossings in all coordinates changed their barriers by about 20% of their mean, and lowered 5 by over 0.1 eV. In a small cell, VASP's HSE06 repeated 172 sums of the two relaxation energies to 0.3% of their mean in the wider gaps, and to 0.5% in the narrower. In one more it ended in another electronic state, and was 55% higher. A barrier that rests on an extended curve is rough. Searching 61 defects again, with three times the random moves, found a lower state at 7 of their 183 stable charges (4%).", "definitions": "Q is the mass-weighted distance along the straight line from the higher charge's minimum (x = 0) to the lower's (x = 1). A charge's relaxation energy is its energy at the other's structure above its own minimum. Its phonon energy is from the cell's curvature along Q about that minimum, and its Huang–Rhys factor counts the phonons in its relaxation. A barrier on the curves is the least classical energy at which the two states meet, with the carrier at its band's edge. Tunnelling or a crossing off the line can make a real activation energy far lower, and a repulsive centre's field adds to it. Marcus's is (released − λ)²/4λ, for the mean relaxation energy λ, where the two are within twofold. A capture is inverted if it releases more than the final charge's relaxation energy. Light's energies are vertical ones, between the level and that band's edge. They're given where they lie in the gap and both charges keep the carrier on the defect, and don't show that it glows. A width is at half height, for a Gaussian. It takes one vibration along the line for all those in the cell, and so is narrower than they would give wherever soft and stiff ones both take part. A cross-section is for direct capture by many phonons alone, into one final structure, and is the coefficient over √(3kT/m), with the density-of-states mass. It leaves out capture through excited or hydrogen-like states, other vibrations, Auger capture and light, so a real one can be far larger. The carrier is taken to be in its band, though many oxides trap holes by themselves. A host's atom between the sites, with an empty site beside it, has sometimes just swung aside by about 1 Å, with its bonds whole. A small v is a vacancy.", "notes_with_values_in_HSE06_unless_they_name_another_method": ["Some of these results are doubtful; see the notes after them."], "band_gap_eV": {"HSE06": 1.09, "DD-r²SCAN": 1.1, "HISS": 1.35, "r²SCAN": 0.77}, "level_above_valence_band_eV": {"HSE06": 1.05, "DD-r²SCAN": 1.03, "HISS": 1.35, "r²SCAN": 0.81}, "distance_between_the_minima_u½Å": {"HSE06": 2.57, "DD-r²SCAN": 2.49, "HISS": 2.52, "r²SCAN": 2.36}, "longest_move_of_an_atom_Å": {"HSE06": 0.14, "DD-r²SCAN": 0.13, "HISS": 0.14, "r²SCAN": 0.12}, "states": [{"charge": -2, "net_spin_μB": 2, "structure_in_HSE06": "A 4-fold site of Ge is empty. A 4-fold site of Si is empty. The two empty sites are 2.40 Å apart.", "relaxation_energy_eV": {"HSE06": 0.13, "DD-r²SCAN": 0.12, "HISS": 0.14, "r²SCAN": 0.1}, "phonon_energy_meV": {"HSE06": 13, "DD-r²SCAN": 13, "HISS": 14, "r²SCAN": 12}, "Huang_Rhys_factor": {"HSE06": 10.0, "DD-r²SCAN": 9.3, "HISS": 10.0, "r²SCAN": 8.1}}, {"charge": -3, "net_spin_μB": 1, "structure_in_HSE06": "A 4-fold site of Ge is empty. A 4-fold site of Si is empty. The two empty sites are 2.40 Å apart.", "relaxation_energy_eV": {"HSE06": 0.11, "DD-r²SCAN": 0.1, "HISS": 0.11, "r²SCAN": 0.08}, "phonon_energy_meV": {"HSE06": 12, "DD-r²SCAN": 12, "HISS": 12, "r²SCAN": 12}, "Huang_Rhys_factor": {"HSE06": 9.2, "DD-r²SCAN": 8.6, "HISS": 8.7, "r²SCAN": 6.3}}], "electron_capture": {"reaction": "v_Ge–v_Si(-2) + e⁻ → v_Ge–v_Si(-3)", "centre": "repulsive", "energy_released_eV": {"HSE06": 0.05, "DD-r²SCAN": 0.07, "HISS": 0.0, "r²SCAN": -0.03}, "barrier_on_the_curves_eV": {"HSE06": 0.01, "DD-r²SCAN": 0.0, "HISS": 0.03, "r²SCAN": 0.04}, "Marcus's_barrier_eV": {"HSE06": 0.01, "DD-r²SCAN": 0.0, "HISS": 0.03, "r²SCAN": 0.04}, "absorbed_light_that_frees_the_carrier_eV": {"HSE06": 0.18, "DD-r²SCAN": 0.19, "HISS": 0.15, "r²SCAN": 0.07}, "direct_multiphonon_cross_section_at_300_K_cm²": {"HSE06": 3.9e-18, "DD-r²SCAN": 7e-18, "HISS": 1.1e-18}, "its_range_among_the_hybrids_in_decades": 0.8, "in_HSE06": {"coupling_eV_per_u½Å": 0.0072, "coupling_taken_at": "v_Ge–v_Si(-3)", "Sommerfeld_factor_at_300_K": 0.0029, "coefficient_at_300_K_cm³_per_s": 7.9e-11, "cross_section_cm²": {"150 K": 6.5e-19, "450 K": 7.9e-18}, "its_activation_energy_near_300_K_eV": 0.05}}, "hole_capture": {"reaction": "v_Ge–v_Si(-3) + h⁺ → v_Ge–v_Si(-2)", "centre": "attractive", "energy_released_eV": {"HSE06": 1.05, "DD-r²SCAN": 1.03, "HISS": 1.35, "r²SCAN": 0.81}, "barrier_rests_on_an_extended_curve_in": "HSE06, DD-r²SCAN, HISS and r²SCAN", "barrier_on_the_curves_eV": {"HSE06": 1.81, "DD-r²SCAN": 1.79, "HISS": "over 2.5", "r²SCAN": 1.13}, "Marcus's_barrier_eV": {"HSE06": 1.77, "DD-r²SCAN": 1.9, "HISS": "over 2.5", "r²SCAN": 1.45}, "emitted_light_eV": {"HSE06": 0.91, "DD-r²SCAN": 0.91, "HISS": 1.21, "r²SCAN": 0.71}, "its_width_at_0_K_eV": {"HSE06": 0.1, "DD-r²SCAN": 0.09, "HISS": 0.11, "r²SCAN": 0.08}, "doubts_on_the_cross_section": "In HSE06 the capture releases over three times its relaxation energy, where one vibration gives far too little, and other routes usually take over. An attractive centre often captures much faster through its hydrogen-like states.", "direct_multiphonon_cross_section_at_300_K_cm²": {"HSE06": "under 1e-24", "DD-r²SCAN": "under 1e-24", "HISS": "under 1e-24", "r²SCAN": "under 1e-24"}, "in_HSE06": {"coupling_eV_per_u½Å": 0.005, "coupling_taken_at": "v_Ge–v_Si(-2)", "Sommerfeld_factor_at_300_K": 16.0}}, "agreement_between_methods": {"the_level_lies": {"in the gap's upper half": "HSE06, DD-r²SCAN and HISS", "outside the gap": "r²SCAN"}, "the_lower_barrier_on_the_curves_is": {"the electron's": "HSE06, DD-r²SCAN, HISS and r²SCAN"}, "the_electron's_capture_is": {"not inverted": "HSE06, DD-r²SCAN, HISS and r²SCAN"}, "the_hole's_capture_is": {"inverted": "HSE06, DD-r²SCAN, HISS and r²SCAN"}, "range_of_λ_among_the_hybrids_as_percent_of_its_mean": 11}, "atoms_in_HSE06": {"orbital_that_takes_the_carrier": "By Löwdin's projections at x = 0.5 and one k-point, which can make like atoms differ, it has 25% on Ge1 (mostly p), 7% on Ge3 (mostly p) and 7% on Ge2 (mostly p), and 16% on the half of the atoms that is furthest from the defect.", "bonds_and_near_distances_that_change_most_Å_from_-2_to_-3": ["Ge2–Ge3 3.547 → 3.298", "Ge1–Ge3 3.415 → 3.361", "Ge2–Ge1 3.414 → 3.361", "Si8–Ge3 2.426 → 2.463", "Si7–Ge2 2.426 → 2.463", "Ge4–Si4 2.434 → 2.415", "Ge5–Si5 2.434 → 2.415", "Si9–Ge1 2.413 → 2.428", "Si6–Ge6 2.430 → 2.415"], "shortest_distances_between_a_vacancy's_neighbours_Å": ["Si–Si 2.77 → 2.81 (3.92 in the perfect crystal)", "Si–Si 2.77 → 2.81 (3.92 in the perfect crystal)", "Ge–Ge 3.41 → 3.36 (3.92 in the perfect crystal)", "Ge–Ge 3.42 → 3.36 (3.92 in the perfect crystal)", "Ge–Ge 3.55 → 3.30 (3.92 in the perfect crystal)", "Si–Si 3.57 → 3.53 (3.92 in the perfect crystal)"], "columns": "atom | place at x = 0, in Å from the defect's middle | move to x = 1, in Å | moments at x = 0 and 1, in μB", "nearest_atoms": ["Si1 | 1.69 0.01 -1.70 | -0.01 -0.05 0.01 | 0.01 0.00", "Si2 | -0.41 1.76 -2.11 | -0.02 0.01 0.04 | 0.02 0.01", "Si3 | 2.11 1.76 0.41 | -0.04 0.01 0.01 | 0.02 0.01", "Ge1 | -1.94 0.44 1.94 | 0.06 0.02 -0.06 | 0.27 0.03", "Ge2 | -1.99 -1.94 -0.52 | 0.13 -0.01 0.05 | 0.31 0.20", "Ge3 | 0.52 -1.94 1.99 | -0.05 -0.01 -0.13 | 0.31 0.20", "Si4 | -0.69 1.97 3.36 | -0.05 0.03 0.01 | 0.06 0.01", "Si5 | -3.36 1.97 0.69 | -0.01 0.03 0.05 | 0.06 0.01", "Si6 | 2.01 -3.35 0.71 | 0.02 -0.04 0.00 | 0.06 0.02", "Si7 | -3.42 -0.71 -2.04 | 0.06 -0.02 0.05 | 0.05 0.06", "Si8 | 2.04 -0.71 3.42 | -0.06 -0.02 -0.06 | 0.05 0.06", "Si9 | -3.44 -0.70 3.44 | 0.03 0.06 -0.03 | 0.03 0.00", "Ge4 | -2.04 3.41 4.79 | 0.00 0.03 0.02 | 0.03 0.00", "Ge5 | -4.79 3.41 2.04 | -0.02 0.03 0.00 | 0.03 0.00", "Ge6 | 3.42 -4.79 2.06 | 0.02 -0.02 -0.01 | 0.03 0.02"]}, "curves_in_HSE06": {"columns": "x | Q in u½Å | the cell's energy in eV above its own minimum, of v_Ge–v_Si(-2) | of v_Ge–v_Si(-3). Brackets mark a point that the curve leaves out, as one charge's electrons are changing their state there or before it, and a dash one that wasn't obtained.", "points": ["-4.37 | -11.24 | 2.592 | –", "-3.21 | -8.25 | 1.400 | –", "-2.11 | -5.42 | 0.602 | (0.911)", "-1.03 | -2.64 | 0.142 | (0.379)", "0.00 | 0.00 | 0.000 | 0.111", "0.25 | 0.64 | 0.008 | 0.063", "0.50 | 1.29 | 0.033 | 0.028", "0.75 | 1.93 | 0.074 | 0.007", "1.00 | 2.57 | 0.132 | 0.000", "2.10 | 5.42 | (0.558) | 0.150", "3.19 | 8.21 | – | 0.630", "4.17 | 10.74 | – | 1.435", "5.11 | 13.15 | – | 2.668"]}, "host_crystal": {"primitive_cell_Å": ["2.7734 -2.7734 0.0000", "-2.7734 0.0000 -2.7734", "2.7734 2.7734 0.0000"], "supercell_matrix": [[3, 6, 3], [3, 0, 3], [3, 0, -3]], "nearest_image_Å": 16.6, "means_over_directions_in_HSE06": {"optical_permittivity": 12.37, "static_permittivity": 12.4}, "masses_of_one_band_and_valley_in_HSE06": {"electron": {"density_of_states": 0.33, "harmonic_mean": 0.26}, "hole": {"density_of_states": 0.46, "harmonic_mean": 0.16}}}, "notes_on_the_results": {"notes_with_values_in_HSE06_unless_they_name_another_method": ["v_Ge–v_Si(-2) has parallel spins that are shared among several atoms, which a hybrid's single determinant may favour too much.", "In the search for starts v_Ge–v_Si(-2) had another spin within 0.1 eV, so its spin is undecided.", "At the other charge's structure v_Ge–v_Si(-2) has a lower electronic state than the one whose values are given: by 0.05 eV in r²SCAN (net spin 1 μB).", "In r²SCAN the level lies outside the gap, so one of the two charges would give up its carrier to a band."]}, "run_times": ["HSE06 relaxation and search for lower electronic states in our DFT code, 3 runs (214 atoms): 58 to 112 s each on one H100.", "HSE06 in our DFT code: both charges' relaxations, the points of both curves, and the searches for lower electronic states (214 atoms): 468 s on one H100.", "HSE06 relaxation of the perfect supercell, and band edges in the primitive cell, in our DFT code (216 atoms): 20 s on one H200.", "HSE06 electron–phonon couplings with the band edges in our DFT code (214 atoms): 396 s on one H100.", "DD-r²SCAN in our DFT code: both charges' relaxations, the points of both curves, and the searches for lower electronic states (214 atoms): 768 s on one H100.", "DD-r²SCAN relaxation of the perfect supercell, and band edges in the primitive cell, in our DFT code (216 atoms): 28 s on one H200.", "HISS in our DFT code: both charges' relaxations, the points of both curves, and the searches for lower electronic states (214 atoms): 543 s on one H100.", "HISS relaxation of the perfect supercell, and band edges in the primitive cell, in our DFT code (216 atoms): 24 s on one H200.", "r²SCAN in our DFT code: both charges' relaxations, the points of both curves, and the searches for lower electronic states (214 atoms): 4,530 s on 32 vCPUs (AMD EPYC 9755).", "r²SCAN relaxation of the perfect supercell, and band edges in the primitive cell, in our DFT code (216 atoms): 45 s on 32 vCPUs (AMD EPYC)."]}